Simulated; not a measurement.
{"formula": "Y4Cu3Ga", "space_group": "R-3m", "property": "relaxed structure and formation energy", "method": {"name": "r²SCAN", "program": "dft", "known_error": "On alloys and other crystals with few anions or none in our tests, it missed measured formation enthalpies by 0.05 eV per atom and volumes by 1.5% on average. Its competing phases and elements may have used any of our builds. Put on one zero, their energies agreed within 0.13 meV per atom in nine of ten, but about one magnetic run in fifty ended in another state."}, "notes": ["A learned potential took the relaxation's first steps, and DFT finished it. No distortion of lower symmetry was looked for, except any that an order of spins or orbitals brings, so the crystal may be unstable against one.", "The hull is built from a list of measured and predicted phases of these elements, in the same method. Most of those were relaxed by a learned potential and then loosely by DFT, which in a few left the potential's cell as it was.", "In our tests the cohesive energies of 22 transition metals missed by 0.4 eV per atom on average, and a compound carries its elements' errors in proportion.", "The states at the Fermi level are averaged over about 0.1 eV.", "A label such as Y1 counts that element's sites, in the structure's order.", "The formation energy is relative to hcp Y (ferromagnetic in r²SCAN, unlike the real metal; the moments lower that metal by about 40 meV per Y atom), fcc Cu and α-Ga.", "Our list of phases has no other structure of this formula, so none was compared."], "values": {"formation_energy_eV_per_atom": -0.334, "energy_above_hull_meV_per_atom": 39, "cohesive_energy_eV_per_atom": 4.21, "band_gap_eV": 0.0, "states_at_fermi_level_per_eV_per_atom": 0.63, "unenhanced_sommerfeld_coefficient_mJ_per_K2_per_mol_of_atoms": 1.48, "density_g_per_cm3": 6.0, "volume_Å3_per_atom": 21.32, "magnetic_order": "none", "dimensions_of_bonding": 3, "is_polar": false, "nearest_neighbours_Å": {"Y–Cu": 2.97, "Y–Ga": 3.04}, "neighbours": {"Y1": "5 Cu (1 at 2.97, 3 at 2.99 and 1 at 3.07 Å), 3 Ga at 3.04 Å and 6 Y (3 at 3.49 and 3 at 3.57 Å)", "Y2": "7 Cu (4 at 3.01 and 3 at 3.05 Å), 1 Ga at 3.09 Å and 6 Y (3 at 3.43 and 3 at 3.49 Å)", "Cu1": "8 Y (2 at 2.97 and 6 at 3.01 Å) and 6 Cu at 3.51 Å", "Cu2": "8 Y at 2.99 to 3.07 Å, 3 Ga at 3.48 Å and 3 Cu at 3.51 Å", "Ga": "8 Y (6 at 3.04 and 2 at 3.09 Å)"}, "lowest_mixture_of_other_formulas": [{"formula": "YCu", "space_group": "Pnma", "share_of_atoms": 0.75, "formation_energy_eV_per_atom": -0.242, "structure_is_from": "the Materials Project"}, {"formula": "YGa", "space_group": "Cmcm", "share_of_atoms": 0.25, "formation_energy_eV_per_atom": -0.764, "structure_is_from": "the Materials Project"}], "energy_above_that_mixture_meV_per_atom": 39}, "structure": {"cell": {"a": 4.934, "c": 24.27}, "sites": [["Y", "6c", 0, 0, 0.1225], ["Y", "6c", 0, 0, 0.3728], ["Cu", "3a", 0, 0, 0], ["Cu", "6c", 0, 0, 0.2488], ["Ga", "3b", 0, 0, 0.5]], "relaxed_in": "r²SCAN", "before_relaxation": {"source": "a calculated one from the Alexandria database", "space_group": "R-3m", "cell": {"a": 4.961, "c": 24.377}, "sites": [["Y", "6c", 0, 0, 0.1224], ["Y", "6c", 0, 0, 0.3728], ["Cu", "3a", 0, 0, 0], ["Cu", "6c", 0, 0, 0.2479], ["Ga", "3b", 0, 0, 0.5]]}}, "notes_on_the_results": {"notes": ["The relaxed crystal is itself among the listed phases, one from Alexandria.", "No lower state came from starting with parallel or opposed spins."]}, "run_times": {"relaxation_and_ground_state": ["The learned potential PET-MAD, first guess at the structure, which DFT may not use (8 atoms): 10 s on 4 vCPUs (Intel Xeon).", "r²SCAN single point, 11 runs: from 8 s (8 atoms, 64 k-points, spin-polarised) to 44 s (16 atoms, 98 k-points, spin-polarised, light settings) on 4 vCPUs (AMD EPYC), summing to 3.7 min.", "r²SCAN relaxation (8 atoms, 256 k-points, 5 steps): 9 s on 16 vCPUs (AMD EPYC).", "r²SCAN single point with band energies (8 atoms, 256 k-points, bands at 150 k-points): 8 s on 16 vCPUs (AMD EPYC).", "Together these used 20 vCPU-minutes."]}}